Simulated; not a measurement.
{"formula": "AuIn2", "space_group": "Fm-3m", "property": "the elastic constants, and the bulk, shear and Young's moduli", "method": {"name": "small strains, starting from the crystal as relaxed in LAK", "program": "VASP 6.6.1", "run_in": "LAK", "as_run": ["VASP strained the relaxed crystal, in LAK."], "in_general": "The cell is strained slightly along each independent direction, its atoms are relaxed, and the elastic constants are read from the stresses, in the ground state's own method and magnetic order. The moduli are Hill's means for a dense polycrystal at 0 K. They say how a perfect crystal gives at first, and nothing of when it yields or breaks. Our DFT code, VASP or ABINIT gives the forces and stresses, and our own scripts fit the constants to them. Outside our DFT code they also relax the atoms, and they correct VASP's stress for its cutoff."}, "notes": ["VASP strained the relaxed crystal, in LAK."], "values": {"bulk_modulus_in_GPa": 41, "shear_modulus_in_GPa": 18, "Young's_modulus_in_GPa": 48}, "structure": {"cell": {"a": 6.742}, "sites": [["Au", "4a", 0, 0, 0], ["In", "8c", 0.25, 0.25, 0.25]], "relaxed_in": "LAK", "starting_structure": "a measured one from the Crystallography Open Database"}, "notes_on_the_results": {"notes": ["Elastic constants in GPa (atoms relaxed under strains of about 2%): C₁₁ = 61.0, C₁₂ = 31.5, C₄₄ = 21.1.", "A polycrystal, by Hill's mean: bulk modulus 41.3 GPa, shear modulus 18.3 GPa, Young's modulus 47.9 GPa, Poisson's ratio 0.31."]}, "run_times": {"this_calculation": ["The learned potential PET-OMat, finite-difference Hessian to precondition DFT's relaxation, 2 runs (3 atoms): 12 to 13 s each on 4 vCPUs (Intel Xeon).", "VASP, LAK relaxation in a fixed cell for the elastic constants, 2 runs (3 atoms, 16×16×16 k-mesh): 14 min (2 steps) and 27 min (4 steps) on 16 vCPUs (AMD EPYC).", "Together these used 11 vCPU-hours."]}}